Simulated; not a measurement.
{"formula": "Sr2Ca(BO3)2", "space_group": "R-3m", "property": "electric field gradients and quadrupole couplings", "method": {"name": "r²SCAN", "program": "dft", "known_error": "In our tests on 74 crystals, 83 quadrupole couplings of various elements lay typically 10% from the measured ones, and within 25% four times in five, though small ones can be far off."}, "notes": ["The gradients are for atoms at rest. Vzz is the tensor's principal value of largest size. A coupling is the size of eQVzz/h, for the isotope's tabulated quadrupole moment Q (Stone, IAEA, INDC(NDS)-0833, 2021).", "The remaining notes are on the crystal's structure and ground state.", "The gap in r²SCAN is typically 20 to 30% too narrow, by our tests."], "caution": "Some of these results are doubtful; see the notes after them.", "structure": {"cell": {"a": 5.293, "c": 17.506}, "sites": [["Sr", "6c", 0, 0, 0.2103], ["Ca", "3a", 0, 0, 0], ["B", "6c", 0, 0, 0.4224], ["O", "18h", 0.1504, 0.8496, 0.5773]], "relaxed_in": "r²SCAN", "starting_structure": "a calculated one from the Open Quantum Materials Database"}, "values": {"sites": {"Sr": {"Vzz_1e21_V_per_m2": 7.39, "asymmetry": 0.0, "isotope": "87Sr", "quadrupole_coupling_size_MHz": 54.5, "highest_NQR_line_MHz": 9.08}, "Ca": {"Vzz_1e21_V_per_m2": -3.69, "asymmetry": 0.0, "isotope": "43Ca", "quadrupole_coupling_size_MHz": 3.64, "highest_NQR_line_MHz": 0.779}, "B": {"Vzz_1e21_V_per_m2": 2.77, "asymmetry": 0.0, "Vzz_axis": "along c", "isotope": "11B", "quadrupole_coupling_size_MHz": 2.72, "highest_NQR_line_MHz": 1.36}, "O": {"Vzz_1e21_V_per_m2": -4.76, "asymmetry": 0.82, "isotope": "17O", "quadrupole_coupling_size_MHz": 2.94, "highest_NQR_line_MHz": 0.802}}}, "ground_state": {"method": "r²SCAN", "program": "dft", "energy_above_hull_meV_per_atom": 30, "magnetic_order": "none"}, "notes_on_the_results": {"notes": ["By Löwdin's projections, B's p orbital along the axis of Vzz holds 0.55 electrons, and the two across it 0.65 each on average. These counts move charge from anions to cations, so they compare only between sites with like neighbours, and to about 0.03 electron. In our tests an imbalance of under 0.2 electron followed the gradient poorly.", "Where the asymmetry is near 1, Vzz's sign and axis say little.", "The remaining notes are on the crystal's structure and ground state.", "Another structure of this formula, one from OQMD in space group C2/m, lies 27 meV per atom below the crystal."]}, "run_times": {"this_property": ["r²SCAN single point with electric field gradients (11 atoms, 245 k-points): 5 s on 4 vCPUs (AMD EPYC).", "r²SCAN single point (11 atoms, 245 k-points): 7 s on 4 vCPUs (AMD EPYC).", "Together these used 48 vCPU-seconds."]}}